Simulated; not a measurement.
{"formula": "Cs2UI4Br2", "space_group": "P-1", "property": "orbital make-up of the electronic states", "method": {"name": "r²SCAN+U (U = 1 eV on uranium), with Löwdin's projections of the states", "program": "dft", "known_error": "We haven't tested it with a U on an f shell, and without a U another choice of orbitals often changes a share by 10 to 60% of itself, and typically moves a centre by 0.1 eV, or by 0.3 for an early metal's d and 0.7 for a metal's p."}, "notes": ["The DFT code projects the states on free atoms' orbitals, made orthogonal by Löwdin's method, and our own script averages over energy, so counts and shares are approximate.", "A shell's centre is the mean energy of the middle 80% of its filled states, over all its element's atoms, and its marks are the means around their 10% and 90% points. Its count includes its share of the bonds, so a formally empty shell has one too.", "Energies are from the valence-band top, and states are counted down to −12 eV, or −17 for Cs 5p, U 6d, I 5p and Br 4p. A shell may have gaps between its marks, so its centre is a mean and needn't be a level. Weight in a distant band can pull a mark far out, and the centre too.", "The U lowers the filled states of the shell that it acts on and raises the empty ones, so these figures depend on its size.", "In reality the 5f states of U are much changed by spin–orbit coupling and by correlation, which are left out, so their figures are only a rough guide.", "The shares of the highest filled and the lowest empty state are means over any states that are degenerate with them. Those within 0.3 eV can differ, since a flatter band nearby can outweigh that state.", "The rest of the states lies in shells that aren't named, such as most elements' outer s, or in no orbital, as between the atoms. Most metals' empty p shells aren't projected on, so their neighbours' counts and shares take in part of that weight.", "The empty d shell of Cs isn't projected on, so the other atoms' shares take in part of that weight.", "The d shell of U is wide enough to take in part of the neighbours' states, so its weight in the filled states can be too high.", "These states are calculated without spin–orbit coupling, which would split Br 4p, Cs 5p and I 5p.", "The remaining notes are on the crystal's structure and ground state.", "The ground state's moments on uranium are the spins alone, without the orbital moments that spin–orbit coupling brings. The real moments on uranium, and their order, may be quite different, or they may vanish.", "In our tests on UO₂, CeO₂ and CeF₃, the gap in r²SCAN+U was about 1 to 3 eV too narrow (against the measured gaps in Chen and Kaltsoyannis, J. Phys. Chem. C 126, 11426, 2022; Lukens et al., Chemical Science, 2023; and Itoh et al., Journal of Luminescence, 2009).", "With spin–orbit coupling a gap in r²SCAN+U is usually too narrow, so it needn't be nearer the real one than the gap without.", "r²SCAN+U can choose the wrong magnetic order, or give one to a crystal that really has none."], "caution": "The crystal's structure or ground state is in some doubt; see the notes after the results.", "values": {"filled_shells": {"Cs 5p": {"electrons_per_atom": 6.0, "centre_eV": -7.54, "lower_mark_eV": -7.6, "upper_mark_eV": -7.5}, "U 6d": {"electrons_per_atom": 2.4, "centre_eV": null, "lower_mark_eV": null, "upper_mark_eV": -1.5}, "U 5f": {"electrons_per_atom": 2.8, "centre_eV": -0.8, "lower_mark_eV": -1.7, "upper_mark_eV": -0.2}, "I 5p": {"electrons_per_atom": 5.4, "centre_eV": -1.23, "lower_mark_eV": -2.3, "upper_mark_eV": -0.5}, "Br 4p": {"electrons_per_atom": 5.3, "centre_eV": -2.01, "lower_mark_eV": -3.0, "upper_mark_eV": -0.9}}, "shares_within_0.3_eV_of_the_valence_band_top_percent": {"U 5f": 49, "I 5p": 44, "Br 4p": 6, "the rest": 1}, "shares_within_0.3_eV_of_the_conduction_band_bottom_percent": {"U 5f": 93, "Br 4p": 4, "I 5p": 3, "the rest": 1}, "shares_of_the_highest_filled_state_percent": {"I 5p": 63, "U 5f": 36, "the rest": 1}, "shares_of_the_lowest_empty_state_percent": {"U 5f": 94, "Br 4p": 3, "I 5p": 2, "the rest": 1}, "other_spins_edge_below_the_valence_band_top_eV": 0.29, "other_spins_edge_above_the_conduction_band_bottom_eV": 1.07, "top_and_bottom_have_opposite_spins": false}, "structure": {"cell": {"a": 6.902, "b": 8.14, "c": 8.223, "alpha": 62.86, "beta": 85.55, "gamma": 85.17}, "sites": [["Cs", "2i", 0.2762, 0.3256, 0.3536], ["U", "1a", 0, 0, 0], ["I", "2i", 0.2132, 0.3525, 0.8576], ["I", "2i", 0.2243, 0.83, 0.3522], ["Br", "2i", 0.2788, 0.8591, 0.8337]], "relaxed_in": "r²SCAN+U (U = 1 eV on uranium)", "starting_structure": "a calculated one from the Alexandria database"}, "ground_state": {"method": "r²SCAN+U", "program": "dft", "energy_above_hull_meV_per_atom": 10, "magnetic_order": "ferromagnetic", "kind_of_order_is_decided_in_this_method": false}, "notes_on_the_results": {"notes": ["Part of U 6d lies far down, among the s bands, which pull its lower mark down to −12.3 eV, and can pull its centre too, which comes out at −3.35 eV, so neither is given as a value.", "The highest energy at which Cs 5p holds most of the states is −7.50 eV, and the next band begins 4.15 eV above that.", "The remaining notes are on the crystal's structure and ground state.", "The crystal's relaxation began in space group C2/m with 9 atoms in the primitive cell, and didn't keep that symmetry.", "The magnetic order is undecided, since the lowest states are too close to rank with confidence.", "The gap depends on the order: in r²SCAN+U and on the same k-points, another state, with opposed spins and no net moment, has a gap that is 0.14 eV wider.", "The electrons with a U may settle in several states, and this is the lowest that a search found in this cell. An order of f orbitals can distort a crystal far more here than it really does."]}, "run_times": {"this_property": ["r²SCAN+U single point with density of states (9 atoms, 4×4×4 k-mesh, 8×8×8 k-mesh for the density of states, spin-polarised): 3.4 min on 16 vCPUs (Intel Xeon)."]}}